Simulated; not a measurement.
{"formula": "Ti2Cr3Fe", "space_group": "R-3m", "property": "plasma frequency and Fermi velocity", "method": {"name": "r²SCAN", "program": "The DFT code and BoltzTraP2 26.3.1", "known_error": "In our tests on 28 metals, its plasma frequencies missed the measured ones by 13% in the median and were mostly too high, most of all in the magnets Fe and FeSn, at 1.7 and 2.6 times the measured."}, "notes": ["BoltzTraP2 interpolated the bands from 687 irreducible k-points. The sums over the Fermi surface are at 300 K, without spin–orbit coupling, averaged over magnetic domains. The plasma frequency is Drude's, unscreened. All electrons are taken to have one mean free path λ, which isn't calculated. Correlations that make electrons heavier are left out.", "These are the figures of the magnetic order that is given, and can change much with that order.", "The remaining notes are on the crystal's structure and ground state.", "r²SCAN puts the magnetic metals Cr, Fe and Co too low in energy beside many of their compounds, so one that has been made can seem unstable, most of all where that element is among its competing phases.", "r²SCAN can give a metal moments that are too large, or that the real one lacks, and can choose the wrong order."], "caution": "The crystal's structure or ground state is in some doubt; see the notes after the results.", "values": {"plasma_frequency_eV": 3.81, "rms_fermi_velocity_1e5_m_per_s": 3.61, "resistivity_times_mean_free_path_1e-16_ohm_m2": 12.9, "lowest_plasma_frequency_eV": 3.4, "highest_plasma_frequency_eV": 4.01, "resistivity_times_mean_free_path_along_best_axis_1e-16_ohm_m2": 11.8, "resistivity_times_mean_free_path_along_worst_axis_1e-16_ohm_m2": 16.0, "spin_polarisation_of_current_percent": 11}, "structure": {"cell": {"a": 4.779, "c": 12.159}, "sites": [["Ti", "6c", 0, 0, 0.3746], ["Cr", "9d", 0.5, 0, 0.5], ["Fe", "3a", 0, 0, 0]], "relaxed_in": "r²SCAN", "starting_structure": "a calculated one from the Alexandria database"}, "ground_state": {"method": "r²SCAN", "program": "dft", "energy_above_hull_meV_per_atom": 137, "magnetic_order": "ferrimagnetic", "kind_of_order_is_decided_in_this_method": false}, "notes_on_the_results": {"notes": ["The plasma frequency is 4.01 eV in the ab plane and 3.40 along c, with a root mean square of 3.81.", "The resistivity times λ is 11.8 × 10⁻¹⁶ Ω m² in the ab plane and 16.0 along c, with a harmonic mean of 12.9.", "The mean plasma frequency is 2.84 eV for the majority spin and 2.55 eV for the minority spin, which add in squares. In these sums the two spins have 0.38 and 0.19 states per eV and atom, with root-mean-square velocities of 3.28 and 4.23 × 10⁵ m/s. With one relaxation time, the current's spin polarisation is 11%, in favour of the majority spin.", "The remaining notes are on the crystal's structure and ground state.", "The magnetic order is undecided, since the lowest states are too close to rank with confidence.", "In its magnetic order, a distortion strains the crystal by up to 2.5%, which is averaged out in the structure that is given."]}, "run_times": {"this_property": ["r²SCAN single point with band energies, 3 runs (6 atoms, 1,100 k-points, spin-polarised): from 21 s (bands at 687 k-points) to 25 s (bands at 320 k-points) on 16 vCPUs (Intel Xeon), summing to 71 s.", "BoltzTraP2, band interpolation and Boltzmann transport, 2 runs (6 atoms, 12 bands): 6 s (282 irreducible k-points) and 6 s (687 irreducible k-points) on 4 vCPUs (Intel Xeon).", "Together these used 20 vCPU-minutes."]}}